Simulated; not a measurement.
{"formula": "ZnGa2Bi2", "space_group": "P4/mbm", "property": "orbital make-up of the electronic states", "method": {"name": "r²SCAN, with Löwdin's projections of the states", "program": "our DFT code", "known_error": "In our tests on 61 crystals, our DFT code and VASP agreed within 0.05 eV on a centre and 1 point on a share nine times in ten, but another choice of orbitals often changes a share by 10 to 60% of itself, and typically moves a centre by 0.1 eV, or by 0.3 for an early metal's d and 0.7 for a metal's p."}, "notes": ["Our DFT code projects the states on free atoms' orbitals, made orthogonal by Löwdin's method, and our own script averages over energy, so counts and shares are approximate.", "A shell's centre is the mean energy of the middle 80% of its filled states, over all its element's atoms, and its marks are the means around their 10% and 90% points. Its count includes its share of the bonds, so a formally empty shell has one too.", "In our tests against measurement (in arXiv:1505.05245 and arXiv:2007.11150), r²SCAN put the d states of Zn and Cd 1.6 to 3.2 eV too high.", "Energies are from the Fermi level, and states are counted down to −17 eV. A shell may have gaps between its marks, so its centre is a mean and needn't be a level. Weight in a distant band can pull a mark far out, and the centre too.", "Densities of states are of both spins, and are converged to about 5%, except beside narrow peaks and in dips. Those at the Fermi level are averaged over about 0.1 eV, so beside a steep edge they take in its tail.", "The rest of the states lies in shells that aren't named, such as most elements' outer s, or in no orbital, as between the atoms. Most metals' empty p shells aren't projected on, so their neighbours' counts and shares take in part of that weight.", "These states are calculated without spin–orbit coupling, which would split Bi 6p."], "caution": "The crystal's structure or ground state is in some doubt; see the notes after the results.", "values": {"filled_shells": {"Zn 3d": {"electrons_per_atom": 9.9, "centre_eV": -7.5, "lower_mark_eV": -7.8, "upper_mark_eV": -7.3}, "Ga 4s": {"electrons_per_atom": 1.4, "centre_eV": -5.95, "lower_mark_eV": -9.1, "upper_mark_eV": -1.8}, "Ga 4p": {"electrons_per_atom": 2.2, "centre_eV": -3.25, "lower_mark_eV": null, "upper_mark_eV": -0.5}, "Bi 6s": {"electrons_per_atom": 1.8, "centre_eV": -10.83, "lower_mark_eV": -12.6, "upper_mark_eV": -5.5}, "Bi 6p": {"electrons_per_atom": 3.1, "centre_eV": -2.72, "lower_mark_eV": -7.0, "upper_mark_eV": -0.6}}, "states_at_the_fermi_level_per_eV_per_atom": 0.47, "mean_states_per_eV_per_atom_in_ranges_from_the_fermi_level": {"−1.5 to 0 eV": 0.46, "−0.3 to 0 eV": 0.44, "0 to 0.3 eV": 0.53, "0 to 1.5 eV": 0.43}, "shares_at_the_fermi_level_percent": {"Bi 6p": 42, "Ga 4p": 40, "Ga 4s": 8, "Bi 6s": 3, "the rest": 7}, "states_at_the_fermi_level_per_eV_per_atom_of_its_element": {"Zn 3d": 0.007, "Ga 4s": 0.092, "Ga 4p": 0.46, "Bi 6s": 0.037, "Bi 6p": 0.49}}, "structure": {"cell": {"a": 6.58, "c": 5.682}, "sites": [["Zn", "2a", 0, 0, 0], ["Ga", "4g", 0.1368, 0.6368, 0], ["Bi", "4h", 0.2291, 0.7291, 0.5]], "relaxed_in": "r²SCAN", "starting_structure": "a calculated one from the Alexandria database"}, "ground_state": {"method": "r²SCAN", "program": "our DFT code", "energy_above_hull_meV_per_atom": 177, "magnetic_order": "none"}, "notes_on_the_results": {"notes": ["Part of Ga 4p lies far down, among the s bands, which pull its lower mark down to −9.3 eV, so that isn't given as a value.", "Within 1.5 eV of the Fermi level the density of states, per eV and atom and averaged over about 0.1 eV, is highest (0.57) at +0.25 eV. Within 1.5 eV of the Fermi level it is lowest (0.34) at +0.50 eV.", "The remaining notes are on the crystal's structure and ground state.", "The crystal's relaxation moved far from the starting structure."]}, "run_times": {"this_property": ["Our DFT code, r²SCAN single point with density of states (10 atoms, 6×6×6 k-mesh, 1,200-point k-mesh for the density of states): 13 s on 16 vCPUs (AMD EPYC)."]}}